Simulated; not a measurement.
{"formula": "VW2MoCr", "space_group": "P2_1/m", "property": "electric field gradients and quadrupole couplings", "method": {"name": "r²SCAN", "program": "dft", "known_error": "In our tests on 74 crystals, none a known magnet or with a U, 83 quadrupole couplings lay typically 10% from the measured ones, but small ones can be far off, and in four salts with nearly degenerate d orbitals Fe's Mössbauer splittings were mostly 1.6 to 3 times too large."}, "notes": ["The gradients are for atoms at rest. Vzz is the tensor's principal value of largest size. A coupling is the size of eQVzz/h, for the isotope's tabulated quadrupole moment Q (Stone, IAEA, INDC(NDS)-0833, 2021). A site's number counts its element's sites in the structure's order.", "Spin–orbit coupling is left out, which can move the gradients at and beside W. In our tests it moved some heavy elements' by next to nothing, and Bi's in Bi₂Se₃ by over half.", "We haven't compared a gradient at W1 and W2 with measurement, so the known error doesn't cover it.", "The gradients are those of the magnetic state, whose order, uneven filling of the orbitals or slight distortion can give a site a gradient or an asymmetry that the structure's symmetry forbids. Where it makes a site's atoms differ, the largest is given. An NQR line leaves out the hyperfine field of that order, which would split it.", "The remaining notes are on the crystal's structure and ground state.", "r²SCAN puts the magnetic metals Cr, Fe and Co too low in energy beside many of their compounds, so one that has been made can seem unstable, most of all where that element is among its competing phases.", "r²SCAN can give a metal moments that are too large, or that the real one lacks, and can choose the wrong order."], "caution": "Some of these results are doubtful; see the notes after them.", "structure": {"cell": {"a": 5.083, "b": 4.351, "c": 6.693, "beta": 101.7}, "sites": [["V", "2e", 0.0454, 0.25, 0.3548], ["W", "2e", 0.4546, 0.25, 0.1507], ["W", "2e", 0.854, 0.25, 0.9476], ["Mo", "2e", 0.6509, 0.25, 0.5499], ["Cr", "2e", 0.2483, 0.25, 0.748]], "relaxed_in": "r²SCAN", "starting_structure": "a calculated one from the Alexandria database"}, "values": {"sites": {"V": {"Vzz_1e21_V_per_m2": 0.39, "asymmetry": 0.94, "Vzz_axis": "along b", "isotope": "51V", "quadrupole_coupling_size_MHz": 0.491, "highest_NQR_line_MHz": 0.095}, "W1": {"Vzz_1e21_V_per_m2": -1.7, "asymmetry": 0.75}, "W2": {"Vzz_1e21_V_per_m2": 4.18, "asymmetry": 0.34}, "Mo": {"Vzz_1e21_V_per_m2": -1.66, "asymmetry": 0.49, "isotope": "95Mo", "quadrupole_coupling_size_MHz": 0.883, "highest_NQR_line_MHz": 0.254}, "Cr": {"Vzz_1e21_V_per_m2": 0.48, "asymmetry": 0.1, "isotope": "53Cr", "quadrupole_coupling_size_MHz": 1.76, "highest_NQR_line_MHz": 0.881}}}, "ground_state": {"method": "r²SCAN", "program": "dft", "energy_above_hull_meV_per_atom": 108, "magnetic_order": "antiferromagnetic", "kind_of_order_is_decided_in_this_method": false}, "notes_on_the_results": {"notes": ["At V, a coarser mesh of k-points changes the gradient by 13%.", "By Löwdin's projections, V's d orbitals hold 3.87 electrons, and dxy + dx²−y² − (dxz + dyz)/2 − dz² is +0.03, with z along the axis of Vzz. These counts move charge from anions to cations, so they compare only between sites with like neighbours, and to about 0.03 electron. A positive imbalance makes Vzz more positive, but uneven p orbitals, which aren't counted, often outweigh it.", "At W1, W2, Mo and Cr, a coarser mesh of k-points may change the gradient by up to a quarter, or by 0.04 × 10²¹ V/m² where it is small.", "Where the asymmetry is near 1, Vzz's sign and axis say little.", "The remaining notes are on the crystal's structure and ground state.", "The magnetic order is undecided, since the lowest states are too close to rank with confidence."]}, "run_times": {"this_property": ["r²SCAN single point with electric field gradients, 2 runs (20 atoms, spin-polarised): 89 s (320 k-points) and 3.2 min (672 k-points) on 16 vCPUs (AMD EPYC).", "r²SCAN single point (20 atoms, 320 k-points, spin-polarised): 2.1 min on 16 vCPUs (AMD EPYC).", "Together these used 1.8 vCPU-hours."]}}